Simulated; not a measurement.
{"series": "Selective deposition: a molecule's loss from a layer of nPrCOOH [butanoic acid] on each surface, by heat", "what_changes": "the surface", "about": "These values are gathered from the members' own records, and the series may have further members that aren't given here. A pair of members is compared in the methods that have both. The methods disagree on it if two put it in opposite orders, each by more than any stated margin, and it's otherwise too close to tell if one is within that margin. Signs are counted likewise. A percentage is null where the mean size is within the margin. Agreement between methods doesn't show that they're right.", "quantities": [{"quantity": "the energy of the fastest reaction's top, from the reactants, in eV", "methods_and_checks": ["Each member is the first loss from one small, full layer, of a molecule from its better-held half (or of the nearest pairs, for a disulfide). A molecule's going back as it came is left out of the losses by heat. Which sorts were searched depends on what lies near those molecules, such as a proton of the face's, so a difference between members may be their packings' doing. A lower path, or another reaction altogether, may exist. Plane-wave PAW DFT on slabs in the DFT code. Learned potentials proposed the structures, r²SCAN+rVV10 converged them, and any other method is a single point on those. Energies have no zero-point terms. The fastest of the searched reactions is taken for each member, by transition-state theory at 250 °C and 10 Pa, so its sort can change along the series. No rate can exceed the gas's collisions with a site. A star marks what is bound to the surface, and an amorphous face is one small patch, whose sites may not be typical. A product can fall back until its by-product leaves, or until a further step uses it up, which is assumed to take a second. An H atom that splits off an arriving molecule on a metal is assumed not to return. This method's transition states missed our check against measurements: r²SCAN+rVV10 put 18 of 19, mostly of small molecules on silicon and metals, lower against the gas than experiments do, and was off by 0.38 eV on average (76% of their mean size, or 3.7 decades in a rate at 250 °C), and rev-vdW-DF2 by 0.30 eV (59%). A second check judged r²SCAN+rVV10's mean errors by pass marks that we fixed beforehand. Its measurements are mostly of small molecules, and its desorptions mostly of weakly bound ones, near 200 K. The 55 free-energy barriers to desorption from metals were 22% off, mostly too high, which passes, but is no better than guessing one value for all (rev-vdW-DF2 was 30% off, mostly too low, and misses). Without Au and Ag r²SCAN+rVV10's error is 32%, which would miss. The 31 on bare oxides and graphite were 18% off, which passes (rev-vdW-DF2 was 29% off, and misses). The 20 prefactors of desorption were 1.5 decades off, mostly too high, which only just passes, but is no better than guessing one value for all. The 16 free-energy barriers to a first reaction on metals were 26% off, mostly too low, which misses (rev-vdW-DF2 was 26% off, mostly too low, and misses). The 14 free-energy barriers to a layer's decomposition on metals were 51% off, mostly too high, which misses, and is no better than guessing one value for all (rev-vdW-DF2 was 50% off, and misses). The worst was four times too high, in a perfect layer that left its fragments no free site, and 3 more layers gave no value. The 10 chances that a precursor reacts at a collision were 4.2 decades off, too high in 8, which misses, and is no better than guessing one value for all (rev-vdW-DF2 was 4.0 decades off, too high in 8, and misses). About half of those references are our estimates from the dose that saturates a face, whereas the calculation is for its best site. The 12 chances that H₂ or CH₄ reacts at a collision with a metal were 1.6 decades off, too high in 12, which passes (rev-vdW-DF2 was 1.0 decades off, too high in 10, and passes). The 43 full layers' densities were 27% off, which misses. On metals the outcome was right for 42 of 43 molecules that react on heating, and 18 of 27 that leave whole, which misses. Another 5 of its slowest cases hadn't ended. No rate was checked for a precursor of Mo, Ru or Hf, on a native oxide, or for any precursor on a layer. These are calculated steps on ideal slabs, and no forecast of whether or where a film grows, even where the methods agree. A rule that we built on such steps called 22 of 50 published cases of selective deposition rightly (44%), where always saying “no selectivity” gets 25."], "members": [{"member": "amorphous Al₂O₃ with 7.2 OH per nm²", "note": "C₄H₇O₂* + H* → nPrCOOH. In r²SCAN+rVV10 its products lie 0.79 eV above that top, which can matter more to its rate. The layer is crowded, in that its weakest molecule gains 0.6 eV less than a lone one in r²SCAN+rVV10. Any one molecule's loss can relieve that, so a fast loss may only thin the layer.", "rev-vdW-DF2": 0.75, "optB88-vdW": 0.78, "HSE06-D3(BJ)": 0.83, "ωB97M-V": 0.9}, {"member": "amorphous HfO₂ with 6.7 OH per nm²", "note": "C₄H₇O₂* + H* → nPrCOOH. In r²SCAN+rVV10 its products lie 1.19 eV above that top, which can matter more to its rate. The step C₄H₇O₂* + H* → nPrCOOH uses up a cell's 2 remaining acidic H, so by itself it can take at most 2 of its 6 molecules, and only thins the layer. The step C₄H₇O₂* + H* → C₃H₈ + CO₂* uses up a cell's 2 remaining acidic H, so by itself it can take at most 2 of its 6 molecules, and only thins the layer. The layer is crowded, in that its weakest molecule gains 0.7 eV less than a lone one in r²SCAN+rVV10. Any one molecule's loss can relieve that, so a fast loss may only thin the layer. ", "r²SCAN+rVV10": 1.41, "rev-vdW-DF2": 1.3, "optB88-vdW": 1.3, "HSE06-D3(BJ)": 1.47, "ωB97M-V": 1.47}, {"member": "amorphous Si₃N₄ with 4.3 NH₂ and 4.3 NH per nm²", "note": "C₄H₇O₂* + H* → C₃H₈ + CO₂*. Another reaction is quicker, but mostly turns back (C₄H₇O₂* + H* → nPrCOOH). The layer is crowded, in that its weakest molecule gains 0.3 eV less than a lone one in r²SCAN+rVV10. Any one molecule's loss can relieve that, so a fast loss may only thin the layer.", "r²SCAN+rVV10": 3.61, "rev-vdW-DF2": 3.42, "optB88-vdW": 3.51, "HSE06-D3(BJ)": 3.77, "ωB97M-V": 4.01}, {"member": "bare Cu(111)", "note": "C₄H₇O₂* → C₄H₇O* + O*. Its cell is the wider one. This scission counts as the fastest, as its top is crossed far more often than any other loss is completed. In C₄H₇O₂* → C₄H₇O* + O* nothing was followed to the gas. Its products lie where the path ended, which may be far above their lowest places. So the molecule may decompose nearly as fast as it crosses that top. An acid's layer on a metal may also decompose by C–H scission, which wasn't searched, and so may go far sooner than this.", "r²SCAN+rVV10": 2.21, "rev-vdW-DF2": 2.19, "optB88-vdW": 2.2}, {"member": "bare Mo(110)", "note": "C₄H₇O* → C₃H₇* + CO*. Its cell is the wider one. In C₄H₇O* → C₃H₇* + CO* nothing was followed to the gas. Its products lie where the path ended, which may be far above their lowest places. So the molecule may decompose nearly as fast as it crosses that top. An acid's layer on a metal may also decompose by C–O or C–H scission, which wasn't searched, and so may go far sooner than this.", "r²SCAN+rVV10": 1.42, "rev-vdW-DF2": 1.41, "optB88-vdW": 1.4}, {"member": "bare Ru(0001)", "note": "C₄H₇O₂* → C₄H₇O* + O*. Its cell is the wider one. In C₄H₇O₂* → C₄H₇O* + O* nothing was followed to the gas. Its products lie where the path ended, which may be far above their lowest places. So the molecule may decompose nearly as fast as it crosses that top. An acid's layer on a metal may also decompose by C–H scission, which wasn't searched, and so may go far sooner than this.", "r²SCAN+rVV10": 1.57, "rev-vdW-DF2": 1.34, "optB88-vdW": 1.43}, {"member": "bare TiN(100)", "note": "C₄H₇O₂* → C₄H₇O* + O*. Its cell is the wider one. This scission counts as the fastest, as its top is crossed far more often than any other loss is completed. The layer is crowded, in that its weakest molecule gains 0.4 eV less than a lone one in r²SCAN+rVV10. Any one molecule's loss can relieve that, so a fast loss may only thin the layer. In C₄H₇O₂* → C₄H₇O* + O* nothing was followed to the gas. Its products lie where the path ended, which may be far above their lowest places. So the molecule may decompose nearly as fast as it crosses that top. An acid's layer on a metal may also decompose by C–H scission, which wasn't searched, and so may go far sooner than this.", "r²SCAN+rVV10": 2.35, "rev-vdW-DF2": 2.39, "optB88-vdW": 2.28}, {"member": "bare W(110)", "note": "C₄H₇O* → C₃H₇* + CO*. Its cell is the wider one. In C₄H₇O* → C₃H₇* + CO* nothing was followed to the gas. Its products lie where the path ended, which may be far above their lowest places. So the molecule may decompose nearly as fast as it crosses that top. An acid's layer on a metal may also decompose by C–O or C–H scission, which wasn't searched, and so may go far sooner than this.", "r²SCAN+rVV10": 1.83, "rev-vdW-DF2": 1.75, "optB88-vdW": 1.76}]}, {"quantity": "the fastest reaction's effective free-energy barrier G at 250 °C, in eV, such that its rate for a site is (kT/h) exp(−G/kT)", "methods_and_checks": ["Each member is the first loss from one small, full layer, of a molecule from its better-held half (or of the nearest pairs, for a disulfide). A molecule's going back as it came is left out of the losses by heat. Which sorts were searched depends on what lies near those molecules, such as a proton of the face's, so a difference between members may be their packings' doing. A lower path, or another reaction altogether, may exist. Plane-wave PAW DFT on slabs in the DFT code. Learned potentials proposed the structures, r²SCAN+rVV10 converged them, and any other method is a single point on those. Energies have no zero-point terms. The fastest of the searched reactions is taken for each member, by transition-state theory at 250 °C and 10 Pa, so its sort can change along the series. No rate can exceed the gas's collisions with a site. A star marks what is bound to the surface, and an amorphous face is one small patch, whose sites may not be typical. A product can fall back until its by-product leaves, or until a further step uses it up, which is assumed to take a second. An H atom that splits off an arriving molecule on a metal is assumed not to return. This method's transition states missed our check against measurements: r²SCAN+rVV10 put 18 of 19, mostly of small molecules on silicon and metals, lower against the gas than experiments do, and was off by 0.38 eV on average (76% of their mean size, or 3.7 decades in a rate at 250 °C), and rev-vdW-DF2 by 0.30 eV (59%). A second check judged r²SCAN+rVV10's mean errors by pass marks that we fixed beforehand. Its measurements are mostly of small molecules, and its desorptions mostly of weakly bound ones, near 200 K. The 55 free-energy barriers to desorption from metals were 22% off, mostly too high, which passes, but is no better than guessing one value for all (rev-vdW-DF2 was 30% off, mostly too low, and misses). Without Au and Ag r²SCAN+rVV10's error is 32%, which would miss. The 31 on bare oxides and graphite were 18% off, which passes (rev-vdW-DF2 was 29% off, and misses). The 20 prefactors of desorption were 1.5 decades off, mostly too high, which only just passes, but is no better than guessing one value for all. The 16 free-energy barriers to a first reaction on metals were 26% off, mostly too low, which misses (rev-vdW-DF2 was 26% off, mostly too low, and misses). The 14 free-energy barriers to a layer's decomposition on metals were 51% off, mostly too high, which misses, and is no better than guessing one value for all (rev-vdW-DF2 was 50% off, and misses). The worst was four times too high, in a perfect layer that left its fragments no free site, and 3 more layers gave no value. The 10 chances that a precursor reacts at a collision were 4.2 decades off, too high in 8, which misses, and is no better than guessing one value for all (rev-vdW-DF2 was 4.0 decades off, too high in 8, and misses). About half of those references are our estimates from the dose that saturates a face, whereas the calculation is for its best site. The 12 chances that H₂ or CH₄ reacts at a collision with a metal were 1.6 decades off, too high in 12, which passes (rev-vdW-DF2 was 1.0 decades off, too high in 10, and passes). The 43 full layers' densities were 27% off, which misses. On metals the outcome was right for 42 of 43 molecules that react on heating, and 18 of 27 that leave whole, which misses. Another 5 of its slowest cases hadn't ended. No rate was checked for a precursor of Mo, Ru or Hf, on a native oxide, or for any precursor on a layer. These are calculated steps on ideal slabs, and no forecast of whether or where a film grows, even where the methods agree. A rule that we built on such steps called 22 of 50 published cases of selective deposition rightly (44%), where always saying “no selectivity” gets 25."], "members": [{"member": "amorphous Al₂O₃ with 7.2 OH per nm²", "note": "C₄H₇O₂* + H* → nPrCOOH. In r²SCAN+rVV10 its products lie 0.79 eV above that top, which can matter more to its rate. In r²SCAN+rVV10 that rate is 10^4.2 s⁻¹. The layer is crowded, in that its weakest molecule gains 0.6 eV less than a lone one in r²SCAN+rVV10. Any one molecule's loss can relieve that, so a fast loss may only thin the layer.", "r²SCAN+rVV10": 0.92, "rev-vdW-DF2": 0.73, "optB88-vdW": 1.02, "HSE06-D3(BJ)": 0.89, "ωB97M-V": 1.03}, {"member": "amorphous HfO₂ with 6.7 OH per nm²", "note": "C₄H₇O₂* + H* → nPrCOOH. In r²SCAN+rVV10 its products lie 1.19 eV above that top, which can matter more to its rate. In r²SCAN+rVV10 that rate is 10^-5.2 s⁻¹. The step C₄H₇O₂* + H* → nPrCOOH uses up a cell's 2 remaining acidic H, so by itself it can take at most 2 of its 6 molecules, and only thins the layer. The step C₄H₇O₂* + H* → C₃H₈ + CO₂* uses up a cell's 2 remaining acidic H, so by itself it can take at most 2 of its 6 molecules, and only thins the layer. The layer is crowded, in that its weakest molecule gains 0.7 eV less than a lone one in r²SCAN+rVV10. Any one molecule's loss can relieve that, so a fast loss may only thin the layer. ", "r²SCAN+rVV10": 1.89, "rev-vdW-DF2": 1.56, "optB88-vdW": 1.93, "HSE06-D3(BJ)": 1.88, "ωB97M-V": 2.07}, {"member": "amorphous Si₃N₄ with 4.3 NH₂ and 4.3 NH per nm²", "note": "C₄H₇O₂* + H* → C₃H₈ + CO₂*. Another reaction is quicker, but mostly turns back (C₄H₇O₂* + H* → nPrCOOH). In r²SCAN+rVV10 that rate is 10^-20.3 s⁻¹. The layer is crowded, in that its weakest molecule gains 0.3 eV less than a lone one in r²SCAN+rVV10. Any one molecule's loss can relieve that, so a fast loss may only thin the layer.", "r²SCAN+rVV10": 3.46, "rev-vdW-DF2": 3.27, "optB88-vdW": 3.36, "HSE06-D3(BJ)": 3.62, "ωB97M-V": 3.86}, {"member": "bare Cu(111)", "note": "C₄H₇O₂* → C₄H₇O* + O*. No value is given, since a reaction is crossed far faster than any lasts, so that the rate would rest on what happens next. Its cell is the wider one. This scission counts as the fastest, as its top is crossed far more often than any other loss is completed. In C₄H₇O₂* → C₄H₇O* + O* nothing was followed to the gas. Its products lie where the path ended, which may be far above their lowest places. So the molecule may decompose nearly as fast as it crosses that top. An acid's layer on a metal may also decompose by C–H scission, which wasn't searched, and so may go far sooner than this."}, {"member": "bare Mo(110)", "note": "C₄H₇O* → C₃H₇* + CO*. No value is given, since a reaction is crossed far faster than any lasts, so that the rate would rest on what happens next. Its cell is the wider one. In C₄H₇O* → C₃H₇* + CO* nothing was followed to the gas. Its products lie where the path ended, which may be far above their lowest places. So the molecule may decompose nearly as fast as it crosses that top. An acid's layer on a metal may also decompose by C–O or C–H scission, which wasn't searched, and so may go far sooner than this."}, {"member": "bare Ru(0001)", "note": "C₄H₇O₂* → C₄H₇O* + O*. No value is given, since a reaction is crossed far faster than any lasts, so that the rate would rest on what happens next. Its cell is the wider one. In C₄H₇O₂* → C₄H₇O* + O* nothing was followed to the gas. Its products lie where the path ended, which may be far above their lowest places. So the molecule may decompose nearly as fast as it crosses that top. An acid's layer on a metal may also decompose by C–H scission, which wasn't searched, and so may go far sooner than this."}, {"member": "bare TiN(100)", "note": "C₄H₇O₂* → C₄H₇O* + O*. No value is given, since a reaction is crossed far faster than any lasts, so that the rate would rest on what happens next. Its cell is the wider one. This scission counts as the fastest, as its top is crossed far more often than any other loss is completed. The layer is crowded, in that its weakest molecule gains 0.4 eV less than a lone one in r²SCAN+rVV10. Any one molecule's loss can relieve that, so a fast loss may only thin the layer. In C₄H₇O₂* → C₄H₇O* + O* nothing was followed to the gas. Its products lie where the path ended, which may be far above their lowest places. So the molecule may decompose nearly as fast as it crosses that top. An acid's layer on a metal may also decompose by C–H scission, which wasn't searched, and so may go far sooner than this."}, {"member": "bare W(110)", "note": "C₄H₇O* → C₃H₇* + CO*. No value is given, since a reaction is crossed far faster than any lasts, so that the rate would rest on what happens next. Its cell is the wider one. In C₄H₇O* → C₃H₇* + CO* nothing was followed to the gas. Its products lie where the path ended, which may be far above their lowest places. So the molecule may decompose nearly as fast as it crosses that top. An acid's layer on a metal may also decompose by C–O or C–H scission, which wasn't searched, and so may go far sooner than this."}], "agreement": {"margin": 0.05, "all methods": {"on_each_member's_sign": {"agree": 3, "disagree": 0}, "on_each_pair's_order": {"agree": 3, "disagree": 0}}, "rev-vdW-DF2 against r²SCAN+rVV10": {"on_each_member's_sign": {"agree": 3, "disagree": 0}, "on_each_pair's_order": {"agree": 3, "disagree": 0}, "mean_difference": -0.237, "mean_absolute_difference_as_percent_of_the_mean_size": 11.3, "mean_absolute_difference_in_changes_between_members_as_percent_of_their_mean_size": 5.5}, "optB88-vdW against r²SCAN+rVV10": {"on_each_member's_sign": {"agree": 3, "disagree": 0}, "on_each_pair's_order": {"agree": 3, "disagree": 0}, "mean_difference": 0.0133, "mean_absolute_difference_as_percent_of_the_mean_size": 3.8, "mean_absolute_difference_in_changes_between_members_as_percent_of_their_mean_size": 7.9}, "HSE06-D3(BJ) against r²SCAN+rVV10": {"on_each_member's_sign": {"agree": 3, "disagree": 0}, "on_each_pair's_order": {"agree": 3, "disagree": 0}, "mean_difference": 0.04, "mean_absolute_difference_as_percent_of_the_mean_size": 3.2, "mean_absolute_difference_in_changes_between_members_as_percent_of_their_mean_size": 7.5}, "ωB97M-V against r²SCAN+rVV10": {"on_each_member's_sign": {"agree": 3, "disagree": 0}, "on_each_pair's_order": {"agree": 3, "disagree": 0}, "mean_difference": 0.23, "mean_absolute_difference_as_percent_of_the_mean_size": 11.0, "mean_absolute_difference_in_changes_between_members_as_percent_of_their_mean_size": 11.4}}}]}